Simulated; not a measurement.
{"formula": "RbKPuF6", "space_group": "P-31c", "property": "Bader charges", "method": {"name": "r²SCAN+U (U = 1 eV on Pu), with Bader's analysis of the density", "program": "our DFT code", "known_error": "In our tests on over 100 crystals, our DFT code's and VASP's mean charges of an element differed by 0.01 e in the median, and by about 0.3 e at most, in perchlorates, where our DFT code's match a calculation with all the electrons."}, "notes": ["A Bader charge is not an oxidation state: in a salt it's usually smaller, and in an alloy it also counts how the atoms share the space.", "Our own script averages the atoms' charges, and gives any maximum of the density on a bond between two like atoms of a non-metal or metalloid to those atoms.", "The values leave out spin–orbit coupling.", "The remaining notes are on the crystal's structure and ground state.", "An order of f orbitals can distort a crystal far more here than it really does.", "With spin–orbit coupling a gap in r²SCAN+U is usually too narrow, so it needn't be nearer the real one than the gap without.", "r²SCAN+U can choose the wrong magnetic order, or give one to a crystal that really has none."], "caution": "The crystal's structure or ground state is in some doubt; see the notes after the results.", "structure": {"cell": {"a": 6.646, "c": 10.245}, "sites": [["Rb", "2b", 0, 0, 0], ["K", "2c", "1/3", "2/3", 0.25], ["Pu", "2d", "2/3", "1/3", 0.25], ["F", "12i", 0.054, 0.3928, 0.6385]], "relaxed_in": "r²SCAN+U (U = 1 eV on Pu)", "starting_structure": "a calculated one from the Alexandria database"}, "values": {"mean_charges_e": {"Rb": 0.93, "K": 0.91, "Pu": 2.72, "F": -0.76}, "mean_basin_volumes_Å3": {"Rb": 27.7, "K": 20.2, "Pu": 16.7, "F": 19.2}}, "ground_state": {"method": "r²SCAN+U", "program": "our DFT code", "energy_above_hull_meV_per_atom": 88, "magnetic_order": "ferromagnetic", "kind_of_order_is_decided_in_this_method": false}, "notes_on_the_results": {"notes": ["The basins leave out 8% of the cell, where the density is under 0.001 electrons per bohr³.", "The remaining notes are on the crystal's structure and ground state.", "The ground state's moments on plutonium are the spins alone, without the orbital moments that spin–orbit coupling brings. The real moments on plutonium, and their order, may be quite different, or they may vanish.", "The magnetic order is undecided, since the lowest states are too close to rank with confidence.", "An order of the f orbitals strains the crystal by up to 1.2% and shifts atoms by up to 0.04 Å, which is averaged out in the structure that is given."]}, "run_times": {"this_property": ["Our DFT code, r²SCAN+U single point with Bader charges (18 atoms, 108 k-points, spin-polarised): 47 s on 16 vCPUs (Intel Xeon)."]}}